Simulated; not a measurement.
{"step": "Al(N(CH3)2)Cl2* → AlCl2* + N(CH3)2*", "face": "Ni₂Al₃(10-11)", "about": "Part of a network of reactions for the thermal atomic layer deposition of Ni2Al3 on itself. The slab was cut from the crystal at rev-vdW-DF2's lattice (a = 4.023, c = 4.895 Å), and is 8.5 Å thick, with its lowest 56% of atoms held and Al outermost. In rev-vdW-DF2 it had the lowest surface energy of 27 endings of 9 low-index faces that aren't polar, each in its smallest cell, at chemical potentials midway between those of the film's equilibria with its two neighbouring solids. In rev-vdW-DF2's tests of this slab with Cl, CO and an adatom, a finer k-mesh than the energies' moved an energy of adsorption by up to 0.01 eV (0.9%), a wider cell (where the site was the same) by 0.01 eV (0.9%), and more held layers by 0.04 eV (2.9%), where the percentages are of those energies' mean size.", "method": "Plane-wave PAW DFT in our DFT code. rev-vdW-DF2 made the structures and vibrations, from starts that learned potentials proposed, and r²SCAN+rVV10, optB88-vdW and RPBE are single points on those structures. optB88-vdW is close kin to rev-vdW-DF2, so their agreement shows little, and RPBE has no dispersion, so it binds large fragments too weakly. A star marks what is adsorbed. Each fragment is alone in its cell on a clean face, where a film that grows is crowded and rough. Energies are electronic, with no zero-point energy unless they say so. The slab is Al60Ni30, with its lowest 50 atoms held, in a cell of 1.21 nm² by 25 Å, with a dipole correction. Its k-mesh is 2×2 shifted for structures and 3×3 for energies, which are extrapolated from a Gaussian smearing of 0.2 eV. Each energy had a search for lower electronic states. rev-vdW-DF2's also tested for a magnet, and the other methods have spin only where it found one. Wavenumbers are with the slab held still, so by the reduced mass the stretch of a bond to one of its atoms is too low, by up to about half where that atom is much the lighter. Reactants and products are each at their lowest found, and apart, from runs that aren't among those timed here. Free molecules and solids were relaxed in rev-vdW-DF2 too, in cells and meshes of their own, and each method has one cutoff for them and the slab. Atoms count as bonded within 1.22 times the sum of their covalent radii plus 0.1 Å, and hollows of different stacking aren't told apart.", "search": "The learned potential PET-MAD began 18 scans and 40 guesses with the bonds half made, and refined the lowest, which it also tried at 24 other places. Another learned potential climbed from 32 copies of the lowest tops. DFT tried 3 of the lowest paths, and a lower one may exist. Moves between sites and conformers are taken to be faster than the step. One calculator jumped between all these structures, which is the likely cause of any warning on its trajectory's energy.", "known_errors": ["Against 15 barriers of small molecules on Ru, Rh, Ir and NiAl, derived from measurements (three are those of functionals that match molecular beams, one of them RPBE), the mean absolute error was 0.41 eV (46% of the mean size) in rev-vdW-DF2, 0.50 (55%) in r²SCAN+rVV10, 0.35 (39%) in optB88-vdW and 0.16 (18%) in RPBE. On average rev-vdW-DF2 put the 7 from the gas 0.56 eV (77%) too low, the 5 splittings on the surface 0.29 eV (31%) too low and the 3 recombinations 0.28 eV (22%) too high. In rev-vdW-DF2, 29 differences between them of over 0.2 eV (0.87 on average) were 58% off, and 86% had the right sign. So rev-vdW-DF2 missed our pass mark (0.2 eV and 25%, with differences under 50% off and 85% right in sign). RPBE met it. Trends between faces are barely tested. No measured case had a halogen, a precursor or a large ligand, or was on Mo or a silicide.", "In all 26 whole reactions that were checked against tabulated enthalpies (of metal halides, carbonyls and RuO₄), all four methods put the way from the gaseous precursor to the film too far uphill, by a mean 1.6 to 1.9 eV a molecule (47% to 57% of the mean size). Their spread doesn't show this error, and how it's shared among the steps is unknown.", "A random 162 steps were searched again on PET-MAD alone, about three times as hard and from another seed. In rev-vdW-DF2 its top was over 0.1 eV lower (about 14% of a typical barrier) in 24, and that much higher in 11. Only 10 of the lower ones were converged saddles that lead to the products, and those were at most 0.5 eV lower.", "As a test of the program alone, VASP made r²SCAN+rVV10 single points on the same structures for 1099 steps of smaller fragments without spin. Its barriers differed from our DFT code's by a mean 0.004 eV (0.6% of their mean size), and by at most 0.03."], "outcome": "The top is a saddle that was converged on DFT's forces, with a negative curvature along its mode. DFT relaxations from its two sides gave the structures before and after it. Those could stop at 0.05 eV/Å, so either may be a shelf and no true minimum.", "top_above_the_reactants_eV": {"rev-vdW-DF2": 1.03, "r²SCAN+rVV10": 1.19, "optB88-vdW": 1.03, "RPBE": 0.93, "range": "0.26 eV, 25% of their mean size (0.16 eV without RPBE)"}, "top_above_the_free_molecule_eV": {"rev-vdW-DF2": -1.86, "r²SCAN+rVV10": -1.84, "optB88-vdW": -1.95, "RPBE": -0.86, "range": "1.09 eV, 67% of their mean size (0.11 eV without RPBE)", "signs": "agree"}, "reaction_energy_eV": {"rev-vdW-DF2": 0.36, "r²SCAN+rVV10": 0.5, "optB88-vdW": 0.39, "RPBE": 0.13, "range": "0.37 eV, 107% of their mean size (0.14 eV without RPBE)", "signs": "agree"}, "rates": {"about": "By transition-state theory, at kT/h over the highest in free energy of the top and the two sides, with no tunnelling, diffusion or count of equivalent paths. Where two fragments meet, a constant is per site, and is to be multiplied by both coverages. The adsorbate's atoms vibrate harmonically on a rigid slab, with imaginary modes and those under 50 cm⁻¹ raised to that, which understates the entropy of what is loosely bound.", "°C": [200, 300, 400], "forward": {"rev-vdW-DF2_zero_point_change_to_the_top_eV": -0.07, "rev-vdW-DF2_prefactor_over_the_top_at_300_°C_per_s": "4.7e+13", "log10_rate_constant_per_s": {"rev-vdW-DF2": [3.4, 5.2, 6.5], "r²SCAN+rVV10": [1.6, 3.8, 5.3], "optB88-vdW": [3.3, 5.2, 6.5], "RPBE": [4.5, 6.1, 7.3], "range": [2.9, 2.3, 2.0], "range_without_RPBE": [1.8, 1.4, 1.2]}}, "backward": {"rev-vdW-DF2_zero_point_change_to_the_top_eV": -0.04, "rev-vdW-DF2_prefactor_over_the_top_at_300_°C_per_s": "1.5e+13", "log10_rate_constant_per_s": {"rev-vdW-DF2": [6.4, 7.6, 8.5], "r²SCAN+rVV10": [6.2, 7.4, 8.3], "optB88-vdW": [6.7, 7.9, 8.7], "RPBE": [5.0, 6.5, 7.5], "range": [1.7, 1.4, 1.2], "range_without_RPBE": [0.5, 0.5, 0.4]}}, "from_the_gas": {"about": "Of an ideal gas that is trapped at every collision, and then either leaves or takes this step, on 15 sites a nm².", "collisions_per_site_and_s_at_10_Pa": [6800.0, 6200.0, 5700.0], "log10_chance_per_collision": {"rev-vdW-DF2": [0.0, 0.0, 0.0], "r²SCAN+rVV10": [0.0, 0.0, 0.0], "optB88-vdW": [0.0, 0.0, 0.0], "RPBE": [0.0, 0.0, 0.0], "range": [0.0, 0.0, 0.0], "range_without_RPBE": [0.0, 0.0, 0.0]}}}, "in_rev-vdW-DF2": {"apart": {"Al(N(CH3)2)Cl2*": "Al to 2 Al; N to 1 Al; Cl to 1 Al", "AlCl2*": "Al to 2 Al; Cl to 1 Al", "N(CH3)2*": "N to 2 Al"}, "along_the_path": {"before": {"eV_against_the_top_on_the_structures_mesh": -1.01, "parting_Al1–N6_Å": 1.99, "bonded": "Al to 2 Al; N to 1 Al; Cl to 1 Al"}, "top": {"eV_against_the_top_on_the_structures_mesh": 0.0, "parting_Al1–N6_Å": 3.34, "bonded": "Al to 2 Al; N to 1 Al; Cl to 1 Al"}, "after": {"eV_against_the_top_on_the_structures_mesh": -0.07, "parting_Al1–N6_Å": 3.96, "bonded": "Al to 2 Al; N to 1 Al; Cl to 1 Al"}}, "at_the_top": {"bonds_to_the_slab_Å": {"Al1–Al(s)": [2.5, 3.01], "N6–Al(s)": [1.87], "Cl12–Al(s)": [2.41]}, "own_bonds_Å": {"C2–N6": 1.46, "N6–C7": 1.45, "Al1–Cl11": 2.13, "Al1–Cl12": 2.33}, "bader_charge_e": -1.56, "bader_charges_e": {"Al1": 0.91, "C2": 0.34, "N6": -1.35, "C7": 0.33, "Cl11": -0.81, "Cl12": -0.88}, "work_function_eV": {"clean": 3.87, "with_it": 4.39}, "largest_move_of_a_slab_atom_Å": 0.47, "wavenumbers_cm-1": "93i 46 51 68 74 89 102 116 167 180 184 224 247 279 282 314 500 514 927 1032 1066 1106 1128 1206 1380 1396 1405 1409 1431 1447 2814 2832 2864 2903 2922 2947", "structure_Å": "Al1 0.00 0.00 2.32; C2 0.21 -3.71 3.01; H3 0.44 -4.77 3.25; H4 0.12 -3.15 3.96; H5 -0.78 -3.69 2.52; N6 1.22 -3.10 2.15; C7 2.48 -3.01 2.86; H8 2.36 -2.49 3.83; H9 2.94 -4.01 3.07; H10 3.22 -2.42 2.29; Cl11 0.70 0.35 4.30; Cl12 -2.11 -0.96 2.50; Al(s) -0.20 2.06 0.14; Al(s) 0.67 -0.49 -0.03; Al(s) 1.20 -3.36 0.30; Al(s) -2.22 -1.43 0.13"}}, "notes": ["No barrier was sought between the gas and its adsorbed state."], "run_times": ["a search for a fragment's poses with the learned potential PET-MAD (102 atoms): 884 s on 16 vCPUs (AMD EPYC).", "a search for a step's saddles with the learned potential PET-MAD (102 atoms): 666 s on 16 vCPUs (AMD EPYC).", "rev-vdW-DF2 search for a saddle and its ends in our DFT code, with the learned potential PET-MAD choosing the steps (102 atoms): 1,945 s on 16 vCPUs (Intel Xeon).", "rev-vdW-DF2 relaxation of a slab in our DFT code (90 atoms): 31 s on 16 vCPUs (AMD EPYC).", "rev-vdW-DF2 single point on a slab in our DFT code, with a search for lower electronic states, 3 runs (90 to 102 atoms): 43 to 650 s each on 16 vCPUs (Intel Xeon).", "r²SCAN+rVV10 single point on a slab in our DFT code, with a search for lower electronic states, 2 runs (90 to 102 atoms): 135 to 287 s each on 16 vCPUs (AMD EPYC, Intel Xeon).", "optB88-vdW single point on a slab in our DFT code, with a search for lower electronic states, 2 runs (90 to 102 atoms): 32 to 64 s each on 16 vCPUs (AMD EPYC).", "RPBE single point on a slab in our DFT code, with a search for lower electronic states, 2 runs (90 to 102 atoms): 42 s each on 16 vCPUs (AMD EPYC).", "searches for saddles and their ends with a learned potential, and not DFT (102 atoms): 27 s on one shared H100.", "rev-vdW-DF2 force constants of an adsorbate by finite differences in our DFT code, 2 runs (102 atoms): 469 to 531 s each on 16 vCPUs (AMD EPYC)."]}